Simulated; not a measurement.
{"formula": "KBaPSe4", "space_group": "Pnma", "property": "electronic permittivity and Born charges", "method": {"name": "HSE06 perturbation theory, with the ions held, on the structure from r²SCAN+rVV10", "program": "dft", "known_error": "In our tests of HSE06 on 19 crystals without moments, the electronic permittivity was typically 2% from the measured one, and at worst 35% too low."}, "notes": ["Those differ slightly, which adds to the error of any difference between the runs, and can by itself fail a check.", "The indices and the reflectance, at normal incidence, hold well below the gap and above the vibrations, and the polarisability is by Clausius and Mossotti's relation. A single permittivity is a mean over directions, and the single index and the reflectance follow from the mean electronic permittivity. The principal indices are listed lowest first, and the birefringence is their spread.", "Tensors have x along a and y in the plane of a and b, and a Born tensor is that of the atom at its site's listed position, with a row for each direction of the field. An element's sites are numbered in the structure's order.", "The structure's stability wasn't tested in HSE06.", "The remaining notes are on the crystal's structure and ground state.", "The gap in r²SCAN+rVV10 is typically 20 to 30% too narrow, by our tests."], "caution": "Some of these results are doubtful; see the notes after them.", "values": {"electronic_permittivity": 4.41, "refractive_index": 2.1, "principal_refractive_indices": [2.045, 2.073, 2.176], "birefringence": 0.131, "reflectance_below_the_gap": 0.126, "electronic_polarisability_Å3_per_formula_unit": 27.5, "electronic_permittivity_tensor": [[4.18, 0, 0], [0, 4.74, 0], [0, 0, 4.3]], "born_charges_e": [{"site": "K", "mean": 1.29, "tensor": [[1.21, 0, -0.28], [0, 1.28, 0], [-0.23, 0, 1.39]]}, {"site": "Ba", "mean": 2.52, "tensor": [[2.61, 0, 0.45], [0, 2.5, 0], [0.3, 0, 2.45]]}, {"site": "P", "mean": 1.95, "tensor": [[1.75, 0, 0.02], [0, 2.22, 0], [0.12, 0, 1.87]]}, {"site": "Se1", "mean": -1.51, "tensor": [[-1.49, 0, -0.36], [0, -1.33, 0], [-0.55, 0, -1.72]]}, {"site": "Se2", "mean": -1.39, "tensor": [[-1.57, 0, 0.11], [0, -0.96, 0], [0.17, 0, -1.64]]}, {"site": "Se3", "mean": -1.43, "tensor": [[-1.26, 0.39, -0.18], [0.61, -1.85, -0.23], [-0.26, -0.24, -1.18]]}]}, "structure": {"cell": {"a": 12.119, "b": 6.987, "c": 10.219}, "sites": [["K", "4c", 0.1211, 0.25, 0.1683], ["Ba", "4c", 0.1448, 0.25, 0.6156], ["P", "4c", 0.3206, 0.25, 0.897], ["Se", "4c", 0.4202, 0.25, 0.0788], ["Se", "4c", 0.4189, 0.25, 0.7154], ["Se", "8d", 0.2142, 0.5043, 0.893]], "relaxed_in": "r²SCAN+rVV10", "starting_structure": "a measured one from the Crystallography Open Database"}, "ground_state": {"method": "r²SCAN+rVV10", "program": "dft", "energy_above_hull_meV_per_atom": 0, "magnetic_order": "none"}, "notes_on_the_results": {"notes": ["The field's k-mesh was a little too coarse. So HSE06's response is corrected by two thirds of the change that r²SCAN shows from that mesh to a converged one, since HSE06's electronic permittivity changed by about that share in our tests. Uncorrected, the mean electronic permittivity is 4.35.", "Where the gap without exact exchange is narrow or closed, as it is here, HSE06's electronic permittivity can be far off."]}, "run_times": {"this_property": ["HSE06 single point (28 atoms, 12 k-points): 85 s on 16 vCPUs (Intel Xeon).", "HSE06 DFPT permittivity and Born charges with their ground state (28 atoms, 12 k-points): 69 min on 32 vCPUs (Intel Xeon).", "r²SCAN DFPT permittivity and Born charges with their ground state (28 atoms, 12 k-points): 8.6 min on 16 vCPUs (Intel Xeon).", "r²SCAN DFPT permittivity and Born charges with their ground state (28 atoms, 45 k-points, 96-point k-mesh for the density and further k-points of its own for the field's response): 9.7 min on 16 vCPUs (AMD EPYC).", "Together these used 42 vCPU-hours."]}}